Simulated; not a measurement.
{"material": "amorphous SiO₂/largely crystalline HfO₂ with an oxide layer of 75% Tl and 25% Lu", "family": "dipole layers between amorphous silica and largely crystalline hafnia", "design": {"dopant": "Tl", "codopant": "Lu", "share": 25}, "added_cations_1e14_per_cm2": {"Lu": 1.81, "Tl": 5.44}, "method": "Learned potentials made this structure. NEP89 quenched the two films, and PET-MAD relaxed them, and then, with every mass set to 25 u, melted the middle of the stack at 5000 K, held it at 3200 K for 4.5 ps, cooled it to 1400 K in 9 ps and then to 100 K, and relaxed it. r²SCAN at 500 eV (PAW, Γ point, dipole correction) then relaxed it for up to 12 steps, towards 0.12 eV/Å. Atoms tagged 0 stayed where the potentials put them, and those tagged 2 moved as one body. The undoped stacks' and crystalline oxides' values were calculated beforehand in the DFT code, with the same PAW files. A threshold shift is the vacuum step of a blank, which is the same stack with a layer of HfO₂, less this stack's.", "check_against_measurements": "This method missed its check: for six elements, differences between mean shifts were 0.32 V off, where 0.25 was allowed and predicting no change gives 0.44. That supports a large change's direction, and not its size. The other quantities are unchecked. No measured shift was compared for Lu. No measured shift was compared for Tl.", "limits": "There is no silicon channel, gate metal or fixed charge, and the layer was put at the interface by hand. The potentials have no explicit long-range electrostatics. PET-MAD's energies favour large dipoles more than r²SCAN's do, so it probably exaggerates differences between layers. The slab's free faces can set its gap. The melt's height is fixed by an assumed volume for each oxide, which the added thickness mostly repeats.", "note": "This is one small glass. Its step scatters from glass to glass by 0.6 to 1.2 V, depending on the layer, so only the mean of many is a prediction. A state's shares are as the DFT code divides it among the atoms, and another division would give other shares.", "zero_of_the_shifts": "The blank only adds HfO₂ to HfO₂, which should shift nothing, yet its vacuum step lies 0.26 ± 0.05 V from that of the stack with no layer, for an unknown cause. So the zero of these shifts is unsure by about that much, and those from the blank were mostly more negative than the measured ones.", "threshold_shift_of_all_cells_V": {"mean": -0.872, "standard_error": 0.071, "cells": 125, "mean_from_the_stack_with_no_layer": -0.607}, "r2SCAN": {"vacuum_step_hafnia_less_silica_eV": -0.828, "slab_gap_eV": 3.132, "highest_filled_state_shares": {"Si": 0.02, "O": 0.64, "Hf": 0.02, "Lu": 0.01, "Tl": 0.32}, "lowest_empty_state_shares": {"Si": 0.01, "O": 0.3, "Hf": 0.05, "Lu": 0.02, "Tl": 0.62}, "threshold_shift_V": -1.574, "largest_force_left_eV_per_angstrom": 0.102, "dopants": {"Lu": {"effective_coordination_number": 4.92, "oxygen_bond_angstrom": 2.233, "share_of_its_oxygens_on_Si": 0.36, "share_of_its_oxygens_on_Hf": 0.73}, "Tl": {"effective_coordination_number": 3.34, "oxygen_bond_angstrom": 2.628, "share_of_its_oxygens_on_Si": 0.69, "share_of_its_oxygens_on_Hf": 0.44}}, "Si_O_Si_bridges": 42, "oxygens_on_one_Si": 13, "O_O_bonds": 0}, "structure_from_the_learned_potentials": {"cell_angstrom": [10.5, 10.5, 29.0], "elements": "Si O O O O O Si Si Si O O Si O O O O Si O Si O O Si Si O O O Si O O Si O O Si Si O Si O Si O O Si Si Si O O O O O Si O O O O O O O O O Si O O O Si O Si O Si O O O Si O Hf Hf Hf O O O O O O O O O O O O Hf Hf Hf O O Hf Hf Hf O Hf Hf O Hf Hf O O O O O Hf O O O Hf Hf O Hf O O O Hf O Hf O O O O O O O O Hf O O O O O O Hf Hf Hf O Hf O O O O O O O Lu O Tl Tl Tl Tl O Lu O Tl Tl", "tags": "11100010111010010101100000010100011110001100100101010010101101101001010122221122211221111112112221212121112211112111221221111222221221212221112211111111111111", "positions_angstrom": [[9.746, 6.154, 11.102], [9.111, 5.402, 9.807], [4.015, 0.183, 9.498], [1.648, 9.165, 5.589], [3.771, 7.743, 5.211], [7.476, 1.032, 5.852], [3.266, 2.757, 12.853], [8.667, 5.42, 8.265], [4.35, 5.481, 12.835], [4.218, 9.477, 11.86], [6.306, 1.218, 10.401], [5.131, 8.196, 5.998], [1.818, 9.377, 10.714], [7.151, 5.95, 8.145], [3.136, 3.356, 7.154], [5.943, 5.425, 12.445], [9.757, 3.975, 6.242], [7.561, 4.432, 14.351], [4.71, 3.02, 7.126], [4.641, 2.154, 12.219], [1.967, 4.353, 9.339], [0.182, 9.459, 6.205], [2.316, 7.725, 5.907], [6.136, 0.165, 7.874], [9.752, 8.157, 5.867], [8.655, 4.036, 7.431], [6.038, 0.501, 6.314], [0.714, 5.47, 11.393], [9.465, 2.635, 5.437], [2.065, 4.681, 10.936], [4.958, 1.707, 6.188], [1.26, 6.576, 5.488], [10.224, 6.617, 6.052], [3.449, 9.423, 10.465], [2.225, 3.243, 11.688], [5.357, 1.079, 9.086], [6.158, 4.681, 19.874], [5.891, 5.716, 7.156], [1.317, 1.88, 8.456], [0.708, 3.971, 6.959], [0.206, 9.355, 11.078], [6.242, 1.858, 11.929], [0.189, 0.71, 8.614], [9.818, 6.382, 7.624], [2.41, 8.241, 17.108], [0.458, 9.828, 7.78], [9.933, 0.17, 5.489], [10.316, 9.91, 12.511], [9.016, 1.282, 6.205], [2.402, 1.836, 13.819], [6.062, 6.858, 5.982], [10.235, 0.129, 10.063], [9.345, 1.273, 7.826], [4.539, 5.926, 8.047], [3.7, 7.92, 9.81], [2.402, 7.455, 7.517], [8.629, 5.66, 12.23], [9.585, 5.311, 5.314], [0.624, 5.266, 16.007], [3.392, 5.484, 11.486], [4.741, 8.423, 7.568], [4.16, 6.722, 13.806], [9.692, 6.028, 18.611], [5.104, 2.772, 8.67], [7.38, 4.676, 12.764], [5.697, 9.625, 5.491], [1.774, 3.389, 8.025], [0.389, 6.753, 15.357], [5.662, 4.224, 6.556], [6.78, 0.741, 12.942], [3.788, 7.325, 8.324], [10.042, 7.788, 10.908], [4.456, 4.51, 23.349], [7.956, 9.762, 23.368], [6.206, 1.845, 22.253], [7.956, 0.73, 21.975], [2.792, 7.863, 19.873], [5.896, 1.738, 16.21], [6.208, 8.468, 23.737], [4.457, 3.256, 21.765], [7.96, 8.511, 21.782], [3.14, 5.155, 19.439], [4.485, 2.593, 18.16], [6.204, 5.657, 23.782], [6.203, 0.411, 23.789], [1.406, 10.399, 19.117], [6.239, 2.054, 20.017], [0.997, 1.731, 15.424], [4.683, 8.737, 19.561], [6.353, 5.856, 18.328], [8.215, 6.877, 18.235], [4.456, 0.729, 21.967], [2.986, 6.407, 17.915], [2.634, 1.302, 18.343], [4.455, 9.764, 23.364], [0.956, 0.73, 21.968], [0.956, 4.511, 23.355], [7.998, 3.302, 19.582], [4.458, 8.509, 21.781], [6.053, 1.132, 18.167], [7.954, 4.509, 23.353], [2.154, 5.165, 16.556], [2.706, 0.414, 23.785], [9.555, 9.804, 20.13], [4.233, 10.473, 18.546], [2.843, 2.203, 20.088], [2.708, 7.099, 22.262], [9.702, 3.218, 23.728], [9.555, 2.043, 20.123], [6.652, 9.745, 18.894], [4.326, 3.69, 19.82], [0.817, 8.549, 19.628], [9.709, 8.47, 23.738], [8.076, 8.506, 19.659], [4.799, 5.21, 17.111], [9.938, 9.166, 17.783], [7.956, 5.985, 21.97], [9.705, 1.848, 22.257], [4.83, 7.435, 18.088], [9.707, 7.101, 22.263], [2.708, 5.658, 23.783], [0.696, 6.796, 18.348], [9.32, 4.779, 19.558], [9.704, 7.23, 20.128], [0.949, 10.221, 15.409], [2.707, 3.218, 23.72], [0.951, 3.257, 21.771], [9.707, 0.413, 23.789], [2.706, 1.847, 22.251], [7.955, 3.258, 21.768], [2.837, 1.973, 16.393], [9.706, 5.658, 23.783], [0.958, 5.982, 21.969], [0.644, 1.766, 17.506], [0.956, 8.508, 21.781], [9.864, 0.724, 18.673], [0.956, 9.764, 23.364], [6.207, 7.1, 22.261], [6.205, 3.216, 23.722], [0.682, 8.502, 16.337], [6.292, 7.436, 20.124], [7.182, 3.223, 11.979], [4.457, 5.983, 21.964], [2.706, 8.47, 23.735], [8.108, 1.653, 18.041], [9.47, 1.71, 15.078], [0.31, 3.89, 15.186], [8.623, 3.497, 15.949], [9.874, 5.124, 17.116], [8.663, 10.044, 14.46], [6.587, 8.99, 11.586], [5.983, 7.04, 15.24], [2.455, 8.525, 13.46], [3.9, 4.078, 13.69], [4.423, 3.328, 16.126], [7.371, 4.191, 17.672], [9.995, 1.945, 12.215], [4.99, 0.044, 14.61]]}, "structure_after_r2SCAN": {"cell_angstrom": [10.5, 10.5, 29.0], "elements": "Si O O O O O Si Si Si O O Si O O O O Si O Si O O Si Si O O O Si O O Si O O Si Si O Si O Si O O Si Si Si O O O O O Si O O O O O O O O O Si O O O Si O Si O Si O O O Si O Hf Hf Hf O O O O O O O O O O O O Hf Hf Hf O O Hf Hf Hf O Hf Hf O Hf Hf O O O O O Hf O O O Hf Hf O Hf O O O Hf O Hf O O O O O O O O Hf O O O O O O Hf Hf Hf O Hf O O O O O O O Lu O Tl Tl Tl Tl O Lu O Tl Tl", "tags": "11100010111010010101100000010100011110001100100101010010101101101001010122221122211221111112112221212121112211112111221221111222221221212221112211111111111111", "positions_angstrom": [[9.822, 6.179, 11.073], [9.139, 5.423, 9.8], [4.064, 0.218, 9.507], [1.648, 9.165, 5.589], [3.771, 7.743, 5.211], [7.476, 1.032, 5.852], [3.438, 2.764, 12.67], [8.667, 5.42, 8.265], [4.439, 5.532, 12.71], [4.403, 9.479, 11.8], [6.456, 1.236, 10.303], [5.131, 8.196, 5.998], [1.919, 9.425, 10.768], [7.151, 5.95, 8.145], [3.136, 3.356, 7.154], [6.029, 5.461, 12.3], [9.757, 3.975, 6.242], [7.58, 4.469, 14.265], [4.71, 3.02, 7.126], [4.821, 2.186, 12.061], [1.974, 4.412, 9.278], [0.182, 9.459, 6.205], [2.316, 7.725, 5.907], [6.136, 0.165, 7.874], [9.752, 8.157, 5.867], [8.655, 4.036, 7.431], [6.038, 0.501, 6.314], [0.77, 5.461, 11.356], [9.465, 2.635, 5.437], [2.134, 4.726, 10.869], [4.958, 1.707, 6.188], [1.26, 6.576, 5.488], [10.224, 6.617, 6.052], [3.54, 9.439, 10.464], [2.381, 3.271, 11.539], [5.399, 1.096, 9.078], [6.635, 5.044, 19.606], [5.891, 5.716, 7.156], [1.317, 1.88, 8.456], [0.708, 3.971, 6.959], [0.299, 9.368, 11.094], [6.421, 1.899, 11.816], [0.189, 0.71, 8.614], [9.818, 6.382, 7.624], [2.851, 8.476, 16.721], [0.458, 9.828, 7.78], [9.933, 0.17, 5.489], [10.402, 9.916, 12.524], [9.016, 1.282, 6.205], [2.573, 1.771, 13.552], [6.062, 6.858, 5.982], [10.291, 0.105, 10.061], [9.345, 1.273, 7.826], [4.539, 5.926, 8.047], [3.713, 7.933, 9.799], [2.402, 7.455, 7.517], [8.712, 5.716, 12.214], [9.585, 5.311, 5.314], [1.046, 5.45, 15.751], [3.45, 5.558, 11.389], [4.741, 8.423, 7.568], [4.275, 6.73, 13.73], [10.177, 6.33, 18.321], [5.104, 2.772, 8.67], [7.455, 4.722, 12.67], [5.697, 9.625, 5.491], [1.774, 3.389, 8.025], [0.767, 6.933, 15.095], [5.662, 4.224, 6.556], [6.984, 0.81, 12.834], [3.788, 7.325, 8.324], [10.142, 7.802, 10.886], [4.998, 4.863, 23.026], [8.498, 10.115, 23.044], [6.748, 2.198, 21.929], [8.498, 1.083, 21.651], [3.327, 8.199, 19.537], [6.463, 2.037, 15.93], [6.75, 8.821, 23.413], [4.999, 3.61, 21.441], [8.502, 8.865, 21.458], [3.647, 5.496, 19.119], [4.99, 2.923, 17.832], [6.746, 6.01, 23.458], [6.745, 0.764, 23.465], [1.922, 10.69, 18.723], [6.772, 2.4, 19.695], [1.37, 1.939, 15.226], [5.218, 9.061, 19.236], [6.837, 6.22, 18.073], [8.719, 7.162, 17.917], [4.998, 1.082, 21.644], [3.496, 6.689, 17.552], [3.17, 1.626, 18.006], [4.998, 10.117, 23.041], [1.498, 1.084, 21.644], [1.498, 4.864, 23.031], [8.52, 3.658, 19.295], [5.0, 8.862, 21.457], [6.592, 1.46, 17.887], [8.497, 4.862, 23.029], [2.586, 5.385, 16.288], [3.248, 0.767, 23.462], [10.128, 10.174, 19.899], [4.772, 10.798, 18.221], [3.375, 2.518, 19.763], [3.25, 7.453, 21.938], [10.245, 3.571, 23.404], [10.073, 2.385, 19.803], [7.203, 10.102, 18.563], [4.827, 4.026, 19.5], [1.35, 8.882, 19.353], [10.251, 8.823, 23.414], [8.663, 8.875, 19.297], [5.287, 5.553, 16.784], [10.269, 9.412, 17.619], [8.499, 6.338, 21.646], [10.247, 2.201, 21.933], [5.333, 7.776, 17.748], [10.25, 7.454, 21.939], [3.25, 6.011, 23.459], [1.154, 7.136, 17.997], [9.824, 5.131, 19.334], [10.228, 7.563, 19.811], [1.181, 10.448, 15.363], [3.249, 3.571, 23.396], [1.494, 3.611, 21.447], [10.249, 0.766, 23.466], [3.248, 2.2, 21.927], [8.498, 3.611, 21.444], [3.374, 2.194, 16.014], [10.248, 6.011, 23.459], [1.5, 6.336, 21.645], [1.184, 2.159, 17.28], [1.499, 8.861, 21.457], [10.398, 1.054, 18.399], [1.498, 10.118, 23.04], [6.749, 7.453, 21.937], [6.747, 3.569, 23.398], [1.027, 8.648, 16.154], [6.84, 7.79, 19.772], [7.326, 3.283, 11.859], [5.0, 6.336, 21.64], [3.248, 8.823, 23.411], [8.668, 2.037, 17.682], [9.841, 1.906, 14.822], [0.694, 4.078, 14.937], [8.954, 3.639, 15.772], [10.337, 5.33, 16.896], [8.922, 10.223, 14.513], [6.811, 9.072, 11.544], [6.28, 7.221, 14.879], [2.766, 8.747, 13.495], [4.038, 4.092, 13.52], [4.972, 3.624, 15.802], [7.811, 4.516, 17.44], [10.111, 2.031, 12.157], [5.317, 0.198, 14.684]]}, "run_times": ["melt and quench of 2 cells with the learned potential PET-MAD, 64 runs (158 atoms): 1,978 to 5,809 s each on 4 vCPUs (AMD EPYC, Intel Xeon).", "r²SCAN relaxation, 126 runs (158 atoms): 113 to 1,008 s each on 16 vCPUs (AMD EPYC, Intel Xeon).", "HSE06 single point, 3 runs (158 atoms): 393 to 486 s each on 16 vCPUs (AMD EPYC)."]}